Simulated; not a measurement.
{"formula": "La2Ir", "space_group": "P-3m1", "property": "relaxed structure and formation energy", "method": {"name": "r²SCAN+rVV10", "program": "our DFT code", "known_error": "On layered crystals in our tests, it missed measured formation enthalpies by 0.08 eV per atom and volumes by 1.9% on average. Its competing phases and elements may have used any of our builds. Put on one zero, their energies agreed within 0.13 meV per atom in nine of ten, but about one magnetic run in fifty ended in another state."}, "notes": ["A learned potential took the relaxation's first steps, and DFT finished it. No distortion of lower symmetry was looked for, except any that an order of spins or orbitals brings, so the crystal may be unstable against one.", "The values with spin–orbit coupling rest on a further run, with no atom moved. All the others leave it out. In our tests on six compounds, our DFT code and VASP differed by 0.01 eV per atom on average in the coupling's effect on the formation energy.", "The hull is built from a list of measured and predicted phases of these elements, in the same method. Most of those were relaxed by a learned potential and then loosely by DFT, which in a few left the potential's cell as it was.", "In our tests the cohesive energies of 22 transition metals missed by 0.4 eV per atom on average, and a compound carries its elements' errors in proportion.", "The states at the Fermi level are averaged over about 0.1 eV.", "The formation energy is relative to double hcp La and fcc Ir."], "values": {"formation_energy_eV_per_atom": -0.592, "energy_above_hull_meV_per_atom": 53, "cohesive_energy_eV_per_atom": 5.94, "band_gap_eV": 0.0, "states_at_fermi_level_per_eV_per_atom": 0.8, "unenhanced_sommerfeld_coefficient_mJ_per_K2_per_mol_of_atoms": 1.89, "density_g_per_cm3": 7.55, "volume_Å3_per_atom": 34.47, "magnetic_order": "none", "formation_energy_with_spin_orbit_eV_per_atom": -0.562, "band_gap_with_spin_orbit_eV": 0.0, "states_at_fermi_level_with_spin_orbit_per_eV_per_atom": 0.79, "dimensions_of_bonding": 2, "is_polar": false, "nearest_neighbours_Å": {"La–Ir": 2.86}, "neighbours": {"La": "3 Ir at 2.86 Å and 3 La at 3.85 Å", "Ir": "6 La at 2.86 Å [octahedron, angles 85 to 95°]"}, "lowest_mixture_of_other_formulas": [{"formula": "La7Ir3", "space_group": "P6_3mc", "share_of_atoms": 0.556, "formation_energy_eV_per_atom": -0.604, "structure_is_from": "the Materials Project"}, {"formula": "La5Ir3", "space_group": "P4/ncc", "share_of_atoms": 0.444, "formation_energy_eV_per_atom": -0.695, "structure_is_from": "the Materials Project"}], "energy_above_that_mixture_meV_per_atom": 53}, "structure": {"cell": {"a": 4.227, "c": 6.684}, "sites": [["La", "2d", "1/3", "2/3", 0.223], ["Ir", "1a", 0, 0, 0]], "relaxed_in": "r²SCAN+rVV10", "before_relaxation": {"source": "a calculated one from the Alexandria database", "space_group": "P-3m1", "cell": {"a": 4.26, "c": 6.666}, "sites": [["La", "2d", "1/3", "2/3", 0.2235], ["Ir", "1a", 0, 0, 0]]}}, "notes_on_the_results": {"notes": ["The strongest bonds, judged by their lengths, form layers, and the shortest contact between those is La–La at 4.43 Å.", "Another structure of this formula, one from Alexandria in space group Pnma, lies 26 meV per atom below the crystal. That structure has a formation energy of −0.618 eV per atom and 32.8 Å³ per atom, and is listed with 12 atoms in its primitive cell. On its own mesh of k-points, that structure's gap is zero in r²SCAN+rVV10.", "No lower state came from starting with parallel or opposed spins. The first, coarse run had moments, which died in the relaxation."]}, "run_times": {"relaxation_and_ground_state": ["The learned potential PET-MAD, first guess at the structure, which DFT may not use (3 atoms): 11 s on 4 vCPUs (AMD EPYC).", "Our DFT code, r²SCAN+rVV10 single point, 10 runs: from 4 s (3 atoms, 576 k-points, light settings) to 16 s (6 atoms, 225 k-points, spin-polarised, light settings) on 4 vCPUs, summing to 1.7 min.", "Our DFT code, r²SCAN+rVV10 single point, 2 runs (6 atoms, 288 k-points, spin-polarised, light settings): 14 to 16 s each on 16 vCPUs (AMD EPYC).", "Our DFT code, r²SCAN+rVV10 relaxation, 2 runs (3 atoms, 5 steps): 29 s (2,430 k-points) and 31 s (450 k-points, spin-polarised) on 16 vCPUs.", "Our DFT code, r²SCAN+rVV10 single point with band energies (3 atoms, 450 k-points, bands at 231 k-points): 27 s on 4 vCPUs (Intel Xeon).", "Our DFT code, r²SCAN+rVV10 single point with density of states (3 atoms, 1,728 k-points): 18 s on 4 vCPUs (AMD EPYC).", "Our DFT code, r²SCAN+rVV10+SOC single point with density of states (3 atoms, 1,728 k-points): 19 s on 16 vCPUs (AMD EPYC).", "Together these used 39 vCPU-minutes."]}}